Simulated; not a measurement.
{"formula": "ZrTiSi", "space_group": "P4/nmm", "property": "altermagnetism and spin splitting", "method": {"name": "r²SCAN", "program": "dft", "known_error": "Its classing of a given order agreed with a second analysis for all 137 antiferromagnets in our tests, so it is as sure as the calculated order and structure."}, "notes": ["The remaining notes are on the crystal's structure and ground state.", "r²SCAN can give a metal moments that are too large, or that the real one lacks, and can choose the wrong order."], "caution": "The crystal's structure or ground state is in some doubt; see the notes after the results.", "structure": {"origin_choice": 2, "cell": {"a": 3.8, "c": 7.361}, "sites": [["Zr", "2c", 0.25, 0.25, 0.3588], ["Ti", "2a", 0.75, 0.25, 0], ["Si", "2c", 0.25, 0.25, 0.7422]], "relaxed_in": "r²SCAN", "starting_structure": "a calculated one from the Open Quantum Materials Database"}, "values": {"is_altermagnet": false, "largest_spin_moment_within_a_sphere_μB": 0.65}, "ground_state": {"method": "r²SCAN", "program": "dft", "energy_above_hull_meV_per_atom": 9, "magnetic_order": "antiferromagnetic", "kind_of_order_is_decided_in_this_method": false}, "notes_on_the_results": {"notes": ["In the calculated order, spins are opposed in 1/4 of the Ti–Ti pairs at 2.69 Å and in half at 3.80 Å. The real crystal's pattern can be another.", "It isn't an altermagnet, since a translation takes one spin's atoms to the other's, which makes the two spins' bands the same at every k-point. None of the orders that were searched is one.", "The remaining notes are on the crystal's structure and ground state.", "The crystal lies 9 meV per atom above another structure of this formula, one from OQMD in space group P-62m.", "The magnetic order is undecided, since the lowest states are too close to rank with confidence.", "In its magnetic order, a distortion strains the crystal by up to 0.4% and shifts atoms by up to 0.01 Å, which is averaged out in the structure that is given."]}}